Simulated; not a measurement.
{"formula": "BaSr2CaZn", "space_group": "P4/mmm", "property": "electric field gradients and quadrupole couplings", "method": {"name": "r²SCAN", "program": "dft", "known_error": "These runs use the DFT code's usual PAW data, as the ground state did."}, "notes": ["The gradients are for atoms at rest. Vzz is the tensor's principal value of largest size. A coupling is the size of eQVzz/h, for the isotope's tabulated quadrupole moment Q (Stone, IAEA, INDC(NDS)-0833, 2021).", "The gradients are those of the magnetic state, whose order, uneven filling of the orbitals or slight distortion can give a site a gradient or an asymmetry that the structure's symmetry forbids. Where it makes a site's atoms differ, the largest is given. An NQR line leaves out the hyperfine field of that order, which would split it.", "The remaining notes are on the crystal's structure and ground state.", "r²SCAN can give a metal moments that are too large, or that the real one lacks, and can choose the wrong order."], "caution": "Some of these results are doubtful; see the notes after them.", "values": {"sites": {"Ba": {"Vzz_1e21_V_per_m2": 0.7, "asymmetry": 0.0, "isotope": "137Ba", "quadrupole_coupling_size_MHz": 4.02, "highest_NQR_line_MHz": 2.01}, "Sr": {"Vzz_1e21_V_per_m2": -7.57, "asymmetry": 0.02, "isotope": "87Sr", "quadrupole_coupling_size_MHz": 55.9, "highest_NQR_line_MHz": 9.31}, "Ca": {"Vzz_1e21_V_per_m2": -3.16, "asymmetry": 0.0, "isotope": "43Ca", "quadrupole_coupling_size_MHz": 3.12, "highest_NQR_line_MHz": 0.668}, "Zn": {"Vzz_1e21_V_per_m2": -0.73, "asymmetry": 0.0, "Vzz_axis": "along c (towards a neighbouring Ca)", "isotope": "67Zn", "quadrupole_coupling_size_MHz": 2.15, "highest_NQR_line_MHz": 0.644}}}, "structure": {"cell": {"a": 6.331, "c": 6.032}, "sites": [["Ba", "1a", 0, 0, 0], ["Sr", "2e", 0, 0.5, 0.5], ["Ca", "1c", 0.5, 0.5, 0], ["Zn", "1d", 0.5, 0.5, 0.5]], "relaxed_in": "r²SCAN", "starting_structure": "a calculated one from the Alexandria database"}, "ground_state": {"method": "r²SCAN", "program": "dft", "energy_above_hull_meV_per_atom": null, "magnetic_order": "ferromagnetic", "kind_of_order_is_decided_in_this_method": false}, "notes_on_the_results": {"notes": ["At Ba, Sr and Ca, a coarser mesh of k-points may change the gradient by up to a quarter, or by 0.04 × 10²¹ V/m² where it is small.", "The remaining notes are on the crystal's structure and ground state.", "We don't give the energy above the hull, which is in doubt."]}, "run_times": {"this_property": ["r²SCAN single point with electric field gradients (5 atoms, 1,620 k-points, spin-polarised): 2.4 min on 4 vCPUs (Intel Xeon).", "r²SCAN single point with electric field gradients on a coarser k-mesh as a check (5 atoms, 768 k-points, spin-polarised): 55 s on 4 vCPUs (Intel Xeon).", "Together these used 13 vCPU-minutes."]}}